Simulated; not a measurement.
{"formula": "Sr2ZnMoO6", "space_group": "Fm-3m", "property": "dielectric response", "method": {"name": "r²SCAN perturbation theory, at 0 K", "program": "dft", "known_error": "In our tests against measurements, in r²SCAN, electronic permittivities under 5, in transition metals' compounds, were typically 10% off (4 crystals)."}, "notes": ["The indices and the reflectance, at normal incidence, hold well below the gap and above the vibrations, and the polarisability is by Clausius and Mossotti's relation.", "Tensors have x along a and y in the plane of a and b, and a Born tensor is that of the atom at its site's listed position, with a row for each direction of the field.", "The listed frequencies are harmonic, at Γ and transverse, with each degenerate set given once, and a negative one is imaginary. Stability away from Γ wasn't calculated.", "The remaining notes are on the crystal's structure and ground state.", "A real form can lie above another if it is made at high pressure or temperature. DFT can also misrank two forms, as r²SCAN puts rutile above anatase, and hcp Co above bcc.", "The gap in r²SCAN is typically 20 to 30% too narrow, by our tests."], "caution": "Some of these results are doubtful; see the notes after them.", "values": {"static_permittivity": null, "electronic_permittivity": 4.78, "ionic_permittivity": null, "refractive_index": 2.19, "principal_refractive_indices": [2.187, 2.187, 2.187], "birefringence": 0.0, "reflectance_below_the_gap": 0.139, "electronic_polarisability_Å3_per_formula_unit": 16.6, "static_permittivity_tensor": null, "electronic_permittivity_tensor": [[4.78, 0, 0], [0, 4.78, 0], [0, 0, 4.78]], "born_charges_e": [{"site": "Sr", "mean": 2.58}, {"site": "Zn", "mean": 3.2}, {"site": "Mo", "mean": 7.52}, {"site": "O", "mean": -2.65, "tensor": [[-4.25, 0, 0], [0, -1.84, 0], [0, 0, -1.84]]}], "infrared_active_frequencies_cm-1": [101, 183, 318, 627], "permittivity_that_each_adds": null, "other_optical_frequencies_cm-1": [-132, 117, 184, 431, 552, 841], "highest_polar_longitudinal_frequency_cm-1": 773}, "structure": {"cell": {"a": 7.927}, "sites": [["Sr", "8c", 0.25, 0.25, 0.25], ["Zn", "4a", 0, 0, 0], ["Mo", "4b", 0.5, 0.5, 0.5], ["O", "24e", 0.2594, 0, 0]], "relaxed_in": "r²SCAN", "starting_structure": "a calculated one from the Materials Project"}, "ground_state": {"method": "r²SCAN", "program": "dft", "energy_above_hull_meV_per_atom": 13, "magnetic_order": "none"}, "notes_on_the_results": {"notes": ["The static permittivity is too unsure to count as a result. A vibration at Γ is imaginary, at 132i cm⁻¹, so in r²SCAN the crystal would distort, unless zero-point motion or heat holds it. The ions' response holds only at a minimum. Moving the atoms along the vibration at 132i cm⁻¹ would lower the space group to I4/m, R-3 or C2/m, or further, depending on how its components are combined. As calculated, the static permittivity would be 53.1.", "The lowest optical vibration's kinetic energy is 100% O, and the highest one's 100% O.", "The structure's symmetry forbids piezoelectricity.", "The remaining notes are on the crystal's structure and ground state.", "Another structure of this formula, a measured one (COD 1563082) in space group I4/m, lies 11 meV per atom below the crystal."]}, "run_times": {"this_property": ["r²SCAN DFPT Γ-point phonons, permittivity and Born charges with their ground state (10 atoms, 5×5×5 k-mesh, further k-points of its own for the field's response): 17 s on 16 vCPUs (AMD EPYC)."]}}